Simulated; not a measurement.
{"property": "migration barrier of a dopant or an impurity", "host": "BeO", "host_structure": "wurtzite", "guest": "F", "defect": "interstitial F", "charge": 1, "unpaired_electrons": 0, "choice_of_charge": "A rough first look in r²SCAN tried the charges +1 and −1. This one was taken as the lowest of those over part of the gap. It needn't be the stable one at a given Fermi level.", "definition": "The highest point of the lowest path that was found on which the guest can travel without end in at least one direction, counted from the defect's lowest form (a form is a relaxed local minimum), at a fixed charge and spin. As for diffusion in equilibrium, the path needn't pass through that form, though a guest that starts there has to get out of it first. The guest may take a host atom's site while that atom stays beside it (within 3.3 Å for the lowest form, unless the path has a lower one, and about 4.6 Å on the way, or 0.3 Å more in the larger cell). It leaves out the energy to form the defect, and any trapping at others.", "method": "Plane-wave PAW DFT in our DFT code, on the host's r²SCAN lattice, with the supercell fixed and all atoms free. Forms were relaxed from many starts and joined by climbing-image elastic bands, in r²SCAN at 420 eV, in 144 sites with one mean-value k-point. The search then went on from its low forms and hops in 432 sites with the Γ point. In all it took 172 relaxations and 141 bands in r²SCAN. r²SCAN's barrier is from single points on the deciding structures, at 520 eV with one mean-value k-point. HSE06's adds to each of those the change from r²SCAN to HSE06 in the 144-site cell, where both relaxed the forms and the bands. HSE06 had no search of its own. The barrier has no spin polarisation. Single points at 420 eV, with the searches' k-points, then tested the lowest form and the highest saddle against r²SCAN's triplet and, if that lay under 2.5 eV above, against a start with opposite spins. Warnings about magnetism can come from those. A charged cell has a uniform background, and no correction, which would nearly cancel in a barrier. There is no zero-point, thermal, spin–orbit or added dispersion term.", "known_errors": "Against measured barriers of interstitials, r²SCAN missed 13 in covalent semiconductors, mostly silicon, by 0.11 eV on average (at worst 0.75 too low); 5 of H, Li and He in TiO₂, SnO₂ and In₂O₃ by 0.42 eV on average (at worst 1.15 too low); and 10 loosely measured ones, most in nitrides, by 0.43 eV on average (at worst 1.15 too low). HSE06 did about as well. None was of a halogen or in HfO₂, ZrO₂ or Al₂O₃, and a measured barrier can include trapping or be along a harder direction. The search can miss a lower form or path. A second one, with other random starts and twice the effort, moved 3 of 97 barriers by over 0.1 eV. VASP, on the same structures, came within 0.02 eV of 18 r²SCAN barriers of closed-shell defects in hosts with a gap, on average, and 0.11 at worst.", "doubts": ["Some of these results are doubtful; see the notes after them."], "migration_barrier_eV": {"r2SCAN": 2.26, "HSE06": 2.86}, "r2SCAN_barrier_is_for_travel": "in all three dimensions", "directions": {"about": "These are r²SCAN's as relaxed, and those by extent count from form A. Directions and planes are in the conventional cell, and stand for their equivalents, which together may span more dimensions than one path does. All but the lowest had a lighter search, and so are upper bounds.", "r2SCAN_barriers_by_extent_of_travel_eV": {"in all three dimensions": 2.26}, "if_it_never_rests_on_a_host_site": {"r2SCAN_barrier_eV": 0.76, "from_a_form_whose_r2SCAN_energy_is_eV": 1.58, "which_is": "F 0.9 Å from a site of O. Nearest to the guest are 1 O at 1.45 Å, 1 Be at 1.65 Å, 1 Be at 1.92 Å and 1 O at 2.03 Å."}}, "path": {"about": "Structures and energies here are r²SCAN's as relaxed, before the final single points, and energies count from form A. A letter stands for all of a form's copies by symmetry, and a hop may be taken either way. Up to five of the lowest forms are listed, with those on the path. Other atoms than those named may lie well off their sites.", "forms": {"A": {"r2SCAN_energy_eV": 0.0, "is": "F 0.3 Å from a site of O, with a displaced O atom 2.2 Å from it. Nearest to the guest are 3 Be at 1.68 to 1.75 Å."}, "B": {"r2SCAN_energy_eV": 0.09, "is": "F on a site of O, with a displaced O atom 2.3 Å from it. Nearest to the guest are 4 Be at 1.66 to 1.95 Å."}, "C": {"r2SCAN_energy_eV": 0.11, "is": "F on a site of O, with a displaced O atom 2.3 Å from it. Nearest to the guest are 3 Be at 1.67 to 1.84 Å and 1 Be at 2.06 Å."}, "D": {"r2SCAN_energy_eV": 0.12, "is": "F on a site of O, with a displaced O atom 2.3 Å from it. Nearest to the guest are 3 Be at 1.71 to 1.82 Å and 1 Be at 2.03 Å."}, "E": {"r2SCAN_energy_eV": 0.25, "is": "F on a site of O, with a displaced O atom 2.5 Å from it. Nearest to the guest are 4 Be at 1.79 to 1.89 Å."}, "F": {"r2SCAN_energy_eV": 0.31, "is": "F 0.5 Å from a site of O, with a displaced O atom 2.0 Å from it. Nearest to the guest are 2 Be at 1.61 Å, 1 Be at 1.95 Å and 1 O at 2.02 Å."}, "G": {"r2SCAN_energy_eV": 1.58, "is": "F 0.9 Å from a site of O. Nearest to the guest are 1 O at 1.45 Å, 1 Be at 1.65 Å, 1 Be at 1.92 Å and 1 O at 2.03 Å."}}, "hops": [{"hop": 1, "between": ["G", "A"], "largest_moves": "O by 1.4 Å and F by 0.7 Å", "r2SCAN_energies_along_it_eV": [1.58, 1.82, 1.17, 0.34, 0.08, 0.0]}, {"hop": 2, "between": ["F", "G"], "largest_moves": "F by 1.6 Å and O by 1.4 Å", "r2SCAN_energies_along_it_eV": [0.31, 0.58, 1.43, 1.83, 1.99, 2.26, 1.93, 1.58], "is_the_highest": true}], "a_sequence_of_hops_that_repeats": [1, 2, 2, 1], "at_the_highest_saddle": "Nearest to the guest are 1 Be at 1.48 Å, 2 O at 1.66 to 1.83 Å and 1 Be at 2.02 Å."}, "r2SCAN_as_relaxed_by_sites_in_the_supercell_eV": {"144": 2.22, "432": 2.26, "144, for the larger cell's form and saddle": 2.22}, "structures": {"about": "The cells are the host's r²SCAN ones. The atoms are those within 4.5 Å of the guest, in Å from it, as r²SCAN relaxed them. The saddle needn't lie beside the lowest form.", "space_group": "P6_3mc (186)", "conventional_cell_ang": [[2.69, 0.0, 0.0], [-1.345, 2.33, 0.0], [0.0, 0.0, 4.37]], "supercell_ang": [[0.0, 13.979, 0.0], [-12.106, 6.99, 0.0], [0.0, 0.0, 17.479]], "lowest_form": ["F 0.00 0.00 0.00", "Be 0.22 -0.13 -1.66", "Be -1.26 -0.96 0.74", "Be 0.21 1.57 0.74", "O 1.03 -0.60 1.85", "Be 1.92 -1.11 0.70", "O -2.49 -0.14 0.16", "O -1.12 2.22 0.16", "O -1.11 -0.93 -2.04", "O 0.25 1.42 -2.04", "O -1.07 -2.45 0.18", "O 1.59 2.16 0.18", "O 1.59 -0.92 -1.99", "O -1.23 -0.90 2.35", "O 0.16 1.52 2.35", "Be -2.46 -0.14 -1.50", "Be -1.11 2.20 -1.50", "Be 0.01 -0.01 2.89", "Be -2.47 1.43 0.71", "O 1.65 -2.53 0.15", "O 3.02 -0.16 0.16", "Be -1.09 -2.48 -1.49", "Be 1.60 2.18 -1.49", "Be 1.61 -2.50 -1.50", "Be 2.97 -0.15 -1.50", "Be 0.28 -3.25 0.72", "Be 2.96 1.39 0.72", "O -2.44 1.41 -2.02", "O 2.15 -1.24 2.43", "O -2.47 1.42 2.36", "O 0.26 -3.25 -2.01", "O 2.95 1.40 -2.01", "Be -2.53 -0.13 2.91", "Be -1.15 2.25 2.91", "Be -1.09 -2.47 2.90", "Be 1.60 2.18 2.90", "Be -1.10 -0.93 -3.70", "Be 0.26 1.42 -3.70", "Be -3.82 -0.93 0.71", "Be -1.11 3.78 0.71", "O 0.30 -3.24 2.37", "O 2.95 1.36 2.37", "Be 1.61 -0.93 -3.68", "Be -2.44 -3.26 0.71", "Be 1.61 3.74 0.71", "O 0.26 -0.15 -4.19", "Be 3.18 -0.13 2.97", "Be 1.70 -2.69 2.97", "O -3.79 2.19 0.17", "O -3.79 -0.93 -2.02", "O -1.09 3.74 -2.02", "O 0.26 -0.15 4.48"], "highest_saddle": ["F 0.00 0.00 0.00", "Be 0.00 1.35 -0.62", "O 0.00 -1.20 -1.15", "O 0.00 0.93 1.57", "Be 0.00 -0.79 1.86", "Be -1.43 -1.66 -0.40", "Be 1.43 -1.66 -0.40", "O -1.34 -1.55 1.25", "O 1.34 -1.55 1.25", "O 1.41 1.71 -0.99", "O -1.41 1.71 -0.99", "Be -2.70 0.82 -0.40", "Be 2.70 0.82 -0.40", "Be -1.41 1.65 1.85", "Be 1.41 1.65 1.85", "Be 0.00 -0.80 -2.76", "O -2.66 -0.75 -0.95", "O 2.66 -0.75 -0.95", "O -2.67 0.82 1.24", "O 2.67 0.82 1.24", "O 0.00 0.80 -3.09", "Be -2.69 -0.75 1.79", "Be 2.69 -0.75 1.79", "Be -1.38 1.62 -2.66", "Be 1.38 1.62 -2.66", "O 0.00 -0.76 3.47", "Be -1.40 3.25 -0.40", "Be 1.40 3.25 -0.40", "O -1.38 -3.17 -0.95", "O 1.38 -3.17 -0.95", "O -1.36 3.17 1.25", "O 1.36 3.17 1.25", "O -1.37 -1.55 -3.17", "O 1.37 -1.55 -3.17", "Be -2.69 -0.75 -2.61", "Be 2.69 -0.75 -2.61", "Be 1.35 -3.10 1.79", "Be -1.35 -3.10 1.79", "Be 0.00 -3.90 -0.41", "O 0.00 3.93 -0.94", "O 0.00 -3.86 1.24", "O -1.37 1.61 3.48", "O 1.37 1.61 3.48", "Be 0.00 0.82 3.99", "O -2.69 0.81 -3.14", "O 2.69 0.81 -3.14", "Be -1.36 -3.11 -2.62", "Be 1.36 -3.11 -2.62", "Be 0.00 3.94 1.79", "Be -4.04 -1.53 -0.41", "Be 4.04 -1.53 -0.41", "O -2.69 -0.74 3.43", "O 2.69 -0.74 3.43", "O -4.03 1.59 -0.94", "O 4.03 1.59 -0.94", "O -4.03 -1.52 1.24", "O 4.03 -1.52 1.24", "Be -1.35 -1.53 3.99", "Be 1.35 -1.53 3.99"]}, "notes_on_the_results": {"doubts": ["At the highest saddle the closed shell isn't the lowest electronic state. With opposite spins free to part, and no net moment, a single point is lower in HSE06, on r²SCAN's structure in the smaller cell, by 0.19 eV. At HSE06's own highest saddle r²SCAN's triplet lay over 2.5 eV up, so that wasn't tried. The barrier as calculated is the closed shell's, and so may be too high, though another hop, which wasn't tested, could limit its fall."]}, "warnings_in_any_run_including_those_set_aside": {"cutoff_below_recommended": "The cutoff of 420 eV is below the recommended 500 eV.", "neb_end_point": "The last end point is at least 0.116 eV higher than another geometry on the same side of the energy maximum, so the barrier from this end point is underestimated.", "barrier_in_doubt": "The path is highest at an end point, so it has no barrier, to the accuracy of force_tolerance.", "lost_moment": "An atom or the cell lost its initial magnetic moment.", "gap_may_close": "The band gap may be spurious or overestimated because this calculation uses exact exchange with too few k-points."}, "run_times": ["a first look at one charge, with several r²SCAN relaxations side by side, in our DFT code (145 atoms): 182 s on 16 vCPUs (AMD EPYC).", "a stretch of the search, which is many r²SCAN relaxations and elastic bands, in our DFT code, 5 runs (145 to 433 atoms): 1,192 to 6,373 s each on 16 vCPUs (AMD EPYC).", "r²SCAN single point, in our DFT code, 2 runs (145 atoms): 16 to 18 s each on 16 vCPUs (AMD EPYC).", "r²SCAN single point, at the higher cutoff and on the finer mesh, in our DFT code, 5 runs (433 atoms): 80 to 100 s each on 16 vCPUs (AMD EPYC).", "relaxations in r²SCAN and then in HSE06, in our DFT code, 3 runs (145 atoms): 72 to 81 s each on 16 vCPUs (AMD EPYC).", "elastic bands in r²SCAN and then in HSE06, with their ends' relaxations, in our DFT code, 2 runs (145 atoms): 718 to 721 s each on 16 vCPUs (AMD EPYC).", "HSE06 single point, in our DFT code (145 atoms): 72 s on 16 vCPUs (AMD EPYC).", "r²SCAN single points that test a closed shell against spin-polarised states, in our DFT code, 2 runs (145 to 433 atoms): 51 to 253 s each on 16 vCPUs (AMD EPYC).", "r²SCAN and HSE06 single points that test a closed shell against spin-polarised states, in our DFT code (145 atoms): 226 s on 16 vCPUs (AMD EPYC)."]}